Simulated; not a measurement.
{"formula": "Pb2NbO2(SeO3)2Cl", "space_group": "P2_1", "property": "the gap in a hybrid that is tuned to an exact condition in this crystal", "method": {"name": "an optimally tuned hybrid, starting from the crystal as relaxed in r²SCAN", "program": "Our DFT code; Quantum ESPRESSO 7.5 and the patched development version 8.0dev_s227 for the tuning; Wannier90 4.0.3", "run_in": "an optimally tuned hybrid with spin–orbit coupling", "in_general": "It is a PBE-based variant of Wing et al.'s hybrid (arXiv:2012.03278). Exact exchange has a share 1/ε∞ at long range. At short range it is tuned until removing an electron from a valence Wannier function costs its level's depth. Elements beyond Ni bring spin–orbit coupling. On 16 simple solids' measured cells, ours missed measured gaps by 0.13 eV on average, 0.4 at worst, allowing for omitted zero-point motion. Quantum ESPRESSO gives the energies, Wannier90 the function, pydefect the images' term and our DFT code the bands. Our own scripts find the share and the function's level and spread, and take spin–orbit coupling and off-mesh edges from a simpler hybrid.", "caveats": ["With r²SCAN's permittivity in place of a hybrid's, this version's gaps lay 0.1 eV under the published method's on average in 16 solids, and 0.3 eV under at most."]}, "notes": ["The crystal as relaxed in r²SCAN was calculated, with no atom moved, in a hybrid based on PBE whose share of exact exchange changes smoothly with the distance between electrons, from one value to another, and is half-way at 1.3 Å. That distance, set by a range parameter of 0.2 per bohr, is held fixed. Quantum ESPRESSO and Wannier90 tuned the share, and our DFT code gave the bands.", "None of the solids behind this hybrid's stated error has an element beyond Ba, so its error here may be larger."], "values": {"band_gap_by_the_optimally_tuned_hybrid_in_eV": 4.13, "excess_of_the_least_direct_gap_over_the_band_gap_by_the_optimally_tuned_hybrid_in_eV": 0.18, "tuned_share_of_exact_exchange_at_short_range_in_%": 21.1, "spread_of_the_Wannier_function_that_it's_tuned_on_in_Å²": 1.18}, "structure": {"cell": {"a": 8.656, "b": 5.429, "c": 10.803, "beta": 112.31}, "sites": [["Pb", "2a", 0.1837, 0, 0.202], ["Pb", "2a", 0.3122, 0.4523, 0.5213], ["Nb", "2a", 0.342, 0.4465, 0.9302], ["Se", "2a", 0.1142, 0.9479, 0.7932], ["Se", "2a", 0.483, 0.4443, 0.2715], ["Cl", "2a", 0.1421, 0.9306, 0.4523], ["O", "2a", 0.0918, 0.3998, 0.2654], ["O", "2a", 0.1262, 0.2184, 0.8807], ["O", "2a", 0.1759, 0.7344, 0.923], ["O", "2a", 0.3185, 0.3815, 0.1267], ["O", "2a", 0.3289, 0.505, 0.7648], ["O", "2a", 0.421, 0.6967, 0.3339], ["O", "2a", 0.4383, 0.2198, 0.3672], ["O", "2a", 0.4695, 0.1415, 0.9637]], "relaxed_in": "r²SCAN", "starting_structure": "a measured one from the Crystallography Open Database"}, "notes_on_the_results": {"notes": ["At long range the share is 23.6%, the inverse of the electronic permittivity, which by perturbation theory in r²SCAN is 4.23, the mean of the principal values 3.78, 4.32 and 4.61.", "The share at short range was tuned on a Wannier function of the topmost isolated valence bands (29 per formula unit). Of the functions nearest to O, which make up 58% of the levels near the valence top, it had the highest mean level in a first trial. Its centre is at O, and its spread is 1.18 Å².", "In exact theory, taking an electron out of the highest filled level costs just that level's depth. A solid's bands are too spread out to show whether a hybrid obeys this, so it is asked of the function. In a cell of 56 atoms, with 0.50 eV added for the hole's periodic images, taking the electron out cost 0.04 eV more than the depth at a share of 20%, and 0.31 eV less than the depth at a share of 29%. A straight line through those gives the tuned share, 21.1%. An error of a tenth in the images' term would move that by 1.3 points.", "Band gap in the tuned hybrid, with spin–orbit coupling: 4.13 eV, indirect, from a point near k = (0, 0.39, 0.47) to Γ. The least direct gap is 4.31 eV, at the zone-boundary point k = (0, 0, 0.5). Without the coupling the band gap is 4.14 eV. The change that the coupling makes was found on a coarser k-mesh. Here k is in the reciprocal axes of the conventional cell."]}, "run_times": {"this_calculation": ["Our DFT code, r²SCAN DFPT permittivity and Born charges with their ground state (28 atoms, 36 k-points, further k-points of its own for the field's response): 49 s on 16 vCPUs (AMD EPYC).", "pydefect, image-charge correction: 2 s on 4 vCPUs (Intel Xeon).", "Our DFT code, PBE-based global hybrid single point with band energies (28 atoms, 30 k-points, bands at 7 k-points): 5.8 min on 32 vCPUs (AMD EPYC).", "Our DFT code, PBE-based global hybrid single point with band energies (28 atoms, 9 k-points, bands at 8 k-points): 2.6 min on 16 vCPUs (AMD EPYC).", "Our DFT code, range-separated hybrid single point (28 atoms, 30 k-points): 2.9 min on 32 vCPUs (AMD EPYC).", "Our DFT code, range-separated hybrid single point (28 atoms, 9 k-points): 80 s on 16 vCPUs (Intel Xeon).", "Our DFT code, r²SCAN+SOC single point with band energies (28 atoms, 12 k-points, with a search for the band edges over many further k-points): 52 s on 16 vCPUs (Intel Xeon).", "Our DFT code, PBE-based global hybrid+SOC single point with band energies (28 atoms, 9 k-points, bands at 3 k-points): 6.7 min on 32 vCPUs (AMD EPYC)."]}}